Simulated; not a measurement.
{"formula": "Sr2ScGaO5", "space_group": "Ima2", "property": "point defect", "of": {"defect": "Sr vacancy"}, "method": {"name": "DD-RSH-CAM supercell at one k-point, with the atoms held where r²SCAN left them after a search in PBEsol, and corrected for its size", "program": "VASP 6.6.1, with our DFT code for the band gap and the permittivities, and pydefect 0.10.1 for the correction"}, "notes": ["Charges from +2 to −2 were calculated, in a supercell of 90 atoms whose images lie 11.8 Å apart. There, at one mean-value k-point, away from Γ, VASP relaxed 50 defect structures with PBEsol, and then, with r²SCAN, the best at each charge that the defect held. A relaxation stops, often at its first step in the second functional, once it is predicted to gain under 4 meV more in the first or 8 meV in the second, and that gain is counted. One that runs out of steps may have up to 50 meV left. The size correction (after Kumagai and Oba) uses a static permittivity of 12 to 21 by axis.", "At a charge of 0 or above, the vacancy's holes can bond the anions around it in many ways. So further starting structures brought those anions together, or moved one towards the empty site. The most promising new structures, if any, were also relaxed in r²SCAN, and count where it finds them clearly lower. A still lower one isn't ruled out.", "Only the nearest neighbours are listed, so longer bonds may be left out.", "The remaining notes are on the crystal's structure and ground state.", "The gap in r²SCAN is typically 20 to 30% too narrow, by our tests."], "caution": "Some of these results are doubtful; see the notes after them.", "values": {"host_band_gap_eV": 6.0, "stable_charges": null, "transition_levels": [{"charges": "+2/0", "above_valence_band_eV": null, "below_conduction_band_eV": null}, {"charges": "0/-1", "above_valence_band_eV": 1.61, "below_conduction_band_eV": 4.39}, {"charges": "-1/-2", "above_valence_band_eV": 1.65, "below_conduction_band_eV": 4.34}]}, "structure": {"cell": {"a": 15.112, "b": 5.925, "c": 5.697}, "sites": [["Sr", "8c", 0.1116, 0.0205, 0], ["Sc", "4a", 0, 0, 0.4937], ["Ga", "4b", 0.25, 0.5722, 0.0238], ["O", "4b", 0.25, 0.6592, 0.3447], ["O", "8c", 0.012, 0.7465, 0.2459], ["O", "8c", 0.1441, 0.0663, 0.4721]], "relaxed_in": "r²SCAN", "starting_structure": "a calculated one from the Materials Project"}, "ground_state": {"method": "r²SCAN", "program": "our DFT code", "energy_above_hull_meV_per_atom": 0, "magnetic_order": "none"}, "notes_on_the_results": {"notes": ["VASP then ran DD-RSH-CAM on five of the defect's structures and on the perfect cell, with the atoms held. Those are the states that were stable in r²SCAN or might become so, and the hybrid hasn't tested any other charge. The valence-band top is the perfect cell's highest level, moved by r²SCAN's step from its k-point to the true top, and the gap of 6.0 eV is DD-RSH-CAM's by our DFT code. DD-RSH-CAM's share of exact exchange falls from 100% at short range to 27% at long range, which is the inverse of the crystal's electronic permittivity, and is half way between at 0.3 Å.", "As the Fermi level rises through the gap, the defect's charge seems to go from +2 to 0, then −1, then −2. (+2/0) isn't settled: at a charge of +1, its electron might trap itself in so polar a crystal, and no distortion that would trap it was calculated. Whatever that state's energy, the charges +2 and 0 cross 1.09 eV above the valence-band top and 4.90 eV below the conduction-band bottom. The charge of 0 may not be stable at all, since the state at a charge of +1 may lie lower. (0/−1) lies 1.61 eV above the valence-band top and 4.39 eV below the conduction-band bottom. (−1/−2) lies 1.65 eV above the valence-band top and 4.34 eV below the conduction-band bottom.", "Counting from the valence-band top, the study from r²SCAN's energies, in HSE06's gap of 4.5 eV, has (+2/0) unsettled at 0.19 eV; (0/−1) unsettled at 0.26 eV; (−1/−2) at 1.05 eV. That puts (−1/−2) 3.45 eV below HSE06's conduction-band bottom. That study's energy at a charge of −1 isn't plain r²SCAN's, whose self-interaction tends to spread a carrier. The trapped hole's energy is taken from its orbital, as calculated in the same structure without that carrier.", "At a charge of −2, its 7 nearest O (at first 2.50 to 2.75 Å away) move by 0.1 to 0.3 Å outwards. At a charge of −1, with one unpaired electron and 87% of the atoms' spin on two O, its 7 nearest O (at first 2.50 to 2.75 Å away) move by 0.1 to 0.3 Å outwards. At a charge of 0, one O atom nearby moves 1.3 Å towards the site, and then has 1 O at 1.52 Å. At a charge of +2, one O atom nearby moves 1.8 Å towards the site, and then has 2 O at 1.46 to 1.51 Å, while one other O atom moves 0.9 Å towards the site.", "At a charge of +2, DD-RSH-CAM leaves a force of 1.8 eV/Å, net of any in the perfect cell, on an atom, so that state might gain up to some tenths of an eV by relaxing. With self-interaction taken out, the study in r²SCAN traps a hole 1.05 eV from the valence-band top, at a charge of −1. Methods can differ by half an eV or more on such a carrier, even on one structure.", "The charge −1 is stable by only 0.02 eV, which is within this method's error, so it may not be stable at all. In our tests on nine oxides of Zn, Cd or main-group metals, DD-RSH-CAM's gap was always wider than the measured one, by 0.7 eV on average. So this gap may be too wide, and levels may lie nearer one edge or both than is given."], "on_the_method": {"known_error": "This sort of defect wasn't checked systematically, but donors' levels deeper than 0.1 eV were 0.4 eV from measured ones on average, and anion vacancies' 0.2 eV."}}, "run_times": {"this_property": ["Our DFT code, r²SCAN DFPT permittivity and Born charges with their ground state (18 atoms, 32 k-points, further k-points of its own for the field's response): 38 s on 4 vCPUs (AMD EPYC 9R45).", "Our DFT code, RPA@r²SCAN dielectric matrix at one q-point with its ground state (18 atoms, 4 k-points, 1,064 empty bands, 150 eV screening cutoff): 39 s on 16 vCPUs (AMD EPYC).", "Our DFT code, DD-RSH-CAM single point (18 atoms, 32 k-points): 53 s on 16 vCPUs (AMD EPYC 9R45).", "Our DFT code, r²SCAN single point (18 atoms, 32 k-points): 11 s on 4 vCPUs (AMD EPYC).", "Our DFT code, HSE06 single point (18 atoms, 32 k-points): 54 s on 16 vCPUs (AMD EPYC).", "Our DFT code, r²SCAN single point with band energies (18 atoms, 75 k-points, bands at 4 k-points): 16 s on 4 vCPUs (AMD EPYC).", "Our DFT code, r²SCAN DFPT Γ-point phonons, permittivity and Born charges with their ground state (18 atoms, 32 k-points, further k-points of its own for the field's response): 6.7 min on 4 vCPUs (AMD EPYC 7R43).", "pydefect, finite-size charge corrections, 52 runs: 2 to 5 s each on 4 vCPUs, summing to 2.1 min.", "Its runs, timed or not, include those on the perfect crystal, and the semilocal search for the defect's structures."]}}